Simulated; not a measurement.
{"formula": "La6SnGe", "space_group": "P4/mmm", "property": "Bader charges", "method": {"name": "r²SCAN, with Bader's analysis of the density", "program": "our DFT code", "known_error": "In our tests on over 100 crystals, our DFT code's and VASP's mean charges of an element differed by 0.01 e in the median, and by about 0.3 e at most, in perchlorates, where our DFT code's match a calculation with all the electrons."}, "notes": ["Sites are numbered by element in the order of the structure's list, and are given only where an element's atoms differ by 0.05 e or more.", "A Bader charge is not an oxidation state: in a salt it's usually smaller, and in an alloy it also counts how the atoms share the space.", "Our own script averages the atoms' charges, and gives any maximum of the density on a bond between two like atoms of a non-metal or metalloid to those atoms.", "Electrons between the atoms, as in an electride, count as an atom's unless the density has a maximum there.", "The values leave out spin–orbit coupling."], "caution": "The crystal's structure or ground state is in some doubt; see the notes after the results.", "structure": {"cell": {"a": 4.964, "c": 9.946}, "sites": [["La", "1a", 0, 0, 0], ["La", "1b", 0, 0, 0.5], ["La", "4i", 0, 0.5, 0.2592], ["Sn", "1c", 0.5, 0.5, 0], ["Ge", "1d", 0.5, 0.5, 0.5]], "relaxed_in": "r²SCAN", "starting_structure": "a calculated one from the Alexandria database"}, "values": {"mean_charges_e": {"La": 0.61, "Sn": -1.84, "Ge": -1.84}, "charges_of_unlike_sites_e": {"La1": 0.69, "La2": 0.54, "La3": 0.61}, "mean_basin_volumes_Å3": {"La": 28.1, "Sn": 41.1, "Ge": 35.5}}, "ground_state": {"method": "r²SCAN", "program": "our DFT code", "energy_above_hull_meV_per_atom": 82, "magnetic_order": "ferromagnetic", "kind_of_order_is_decided_in_this_method": false}, "notes_on_the_results": {"notes": ["The remaining notes are on the crystal's structure and ground state.", "The magnetic order is undecided, since the lowest states are too close to rank with confidence. DFT often gives a metal weak moments that the real one lacks, so this one's may not be real."]}, "run_times": {"this_property": ["Our DFT code, r²SCAN single point with Bader charges (8 atoms, 384 k-points, spin-polarised): 2.3 min on 4 vCPUs (AMD EPYC)."]}}